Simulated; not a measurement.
{"formula": "ScMgZr", "space_group": "P4/nmm", "property": "relaxed structure and formation energy", "method": {"name": "r²SCAN", "program": "dft", "known_error": "On alloys and other crystals with few anions or none in our tests, it missed measured formation enthalpies by 0.05 eV per atom and volumes by 1.5% on average. Its competing phases and elements may have used any of our builds. Put on one zero, their energies agreed within 0.13 meV per atom in nine of ten, but about one magnetic run in fifty ended in another state."}, "notes": ["A learned potential took the relaxation's first steps, and DFT finished it. No distortion of lower symmetry was looked for, except any that an order of spins or orbitals brings, so the crystal may be unstable against one.", "The hull is built from a list of measured and predicted phases of these elements, in the same method. Most of those were relaxed by a learned potential and then loosely by DFT, which in a few left the potential's cell as it was.", "In our tests the cohesive energies of 22 transition metals missed by 0.4 eV per atom on average, and a compound carries its elements' errors in proportion.", "The states at the Fermi level are averaged over about 0.1 eV.", "The formation energy is relative to hcp Sc (ferromagnetic in r²SCAN, unlike the real metal; the moments lower that metal by about 40 meV per Sc atom), hcp Mg and ω-Zr (lower in r²SCAN than its usual form)."], "structure": {"origin_choice": 2, "cell": {"a": 3.229, "c": 13.478}, "sites": [["Sc", "2c", 0.25, 0.25, 0.0952], ["Mg", "2c", 0.25, 0.25, 0.4214], ["Zr", "2c", 0.25, 0.25, 0.7454]], "relaxed_in": "r²SCAN", "before_relaxation": {"source": "a calculated one from the Alexandria database", "space_group": "P4/nmm", "origin_choice": 2, "cell": {"a": 3.222, "c": 13.448}, "sites": [["Sc", "2c", 0.25, 0.25, 0.0944], ["Mg", "2c", 0.25, 0.25, 0.4206], ["Zr", "2c", 0.25, 0.25, 0.7463]]}}, "values": {"formation_energy_eV_per_atom": -0.002, "energy_above_hull_meV_per_atom": 40, "cohesive_energy_eV_per_atom": 3.81, "band_gap_eV": 0.0, "states_at_fermi_level_per_eV_per_atom": 0.94, "unenhanced_sommerfeld_coefficient_mJ_per_K2_per_mol_of_atoms": 2.21, "density_g_per_cm3": 3.79, "volume_Å3_per_atom": 23.42, "magnetic_order": "none", "dimensions_of_bonding": 3, "is_polar": false, "nearest_neighbours_Å": {"Mg–Mg": 3.11, "Sc–Zr": 3.14}, "neighbours": {"Sc": "4 Zr at 3.14 Å and 8 Sc (4 at 3.23 and 4 at 3.43 Å) [cuboctahedron]", "Mg": "8 Mg (4 at 3.11 and 4 at 3.23 Å) and 4 Zr at 3.20 Å [cuboctahedron]", "Zr": "4 Sc at 3.14 Å, 4 Mg at 3.20 Å and 4 Zr at 3.23 Å [cuboctahedron]"}, "lowest_mixture_of_other_formulas": [{"formula": "ScMg2Zr", "space_group": "P4mm", "share_of_atoms": 0.464, "formation_energy_eV_per_atom": -0.057, "structure_is_from": "Alexandria"}, {"formula": "Sc2MgZr", "space_group": "P4/mmm", "share_of_atoms": 0.406, "formation_energy_eV_per_atom": -0.032, "structure_is_from": "OQMD"}, {"formula": "ScZr8", "space_group": "P6/mmm", "share_of_atoms": 0.13, "formation_energy_eV_per_atom": -0.02, "structure_is_by_analogy": true}], "energy_above_that_mixture_meV_per_atom": 40}, "notes_on_the_results": {"notes": ["Another structure of this formula, one from Alexandria in space group I4mm, lies 32 meV per atom below the crystal. That structure has a formation energy of −0.034 eV per atom and 23.5 Å³ per atom, and is listed with 3 atoms in its primitive cell. On its own mesh of k-points, that structure's gap is zero in r²SCAN.", "No lower state came from starting with parallel or opposed spins."]}, "run_times": {"relaxation_and_ground_state": ["The learned potential PET-MAD, first guess at the structure, which DFT may not use (6 atoms): 13 s on 4 vCPUs (AMD EPYC).", "r²SCAN single point, 14 runs: from 12 s (6 atoms, 256 k-points, light settings) to 47 s (12 atoms, 128 k-points, spin-polarised, light settings) on 4 vCPUs (Intel Xeon), summing to 5.8 min.", "r²SCAN single point (12 atoms, 128 k-points, spin-polarised, light settings): 14 s on 16 vCPUs (AMD EPYC).", "r²SCAN relaxation (6 atoms, 256 k-points, 5 steps): 22 s on 4 vCPUs (Intel Xeon).", "r²SCAN single point with band energies (6 atoms, 288 k-points, bands at 169 k-points): 23 s on 4 vCPUs (Intel Xeon).", "Together these used 31 vCPU-minutes."]}}